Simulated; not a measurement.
{"material": "amorphous Sb₅₃Ge₇Se₂₇Te₁₃", "family": "selector and phase-change alloys", "design": {"base": "Sb", "second": "Se", "second_percent": 27, "third": "Te", "third_percent": 13, "fourth": "Ge", "fourth_percent": 7}, "nominal_atomic_percent": {"Ge": 7.0, "Sb": 53.0, "Se": 27.0, "Te": 13.0}, "method": "One cell of this glass, which learned potentials quenched from the melt and DFT then relaxed. One cell's values scatter about the glass's. The melts were cooled under a load, which was chosen to bring six trial glasses near their measured densities. So fast a quench leaves more disorder than a real glass has, and the composition may really crystallise or unmix. The cells were relaxed in r²SCAN+rVV10 at one k-point, without spin, first by VASP and then more tightly by our DFT code, which moved this cell's atoms by up to 0.07 Å. The density, the neighbours, the spectrum and HSE06's levels are our DFT code's, of the cells as it left them. The moduli, the formation energy and any dielectric constant are VASP's, of the cells as VASP had left them. A cell counts as relaxed if no force is over 0.15 eV/Å. A learned potential proposes how the ions follow a strain or a field, and directions in which it slides are pinned. That can leave one cell's modulus a fifth too high. The moduli are Voigt's averages, an upper bound. Neighbours are counted within 0.4 Å of the sum of their covalent radii but not across four-membered rings, and their means are over the atoms. The mean bond length averages each kind of bond's median. The formation energy is from the elements' crystals and molecules, whose runs had their own cutoff and k-meshes, with no correction. The electrons' responses are plain r²SCAN's. The spectrum is our DFT code's, of independent electrons on a 2×2×2 mesh, with the empty bands raised by HSE06's shift. Tauc's line is fitted where α is 100,000 to 400,000 per cm. The index is at 1550 nm, from that spectrum alone. The index leaves out the defects' absorption, below the Tauc gap or under 0.25 eV in r²SCAN. A nearly gapless cell's index can be a fifth from the others'. In plain r²SCAN this cell's gap is 0.33 eV at Γ, but 0.22 eV on the spectrum's mesh, so a gap at Γ overstates its band gap.", "check_against_measurements": {"summary": "Against measurements on chalcogenide films and glasses, this method's mean error, and its root-mean-square error in a change, were: density 3% low and 4% (32 cases, and 1 with no value); Young's modulus 14% low and 20% (32 cases); index 7% high and 11% (18 cases); dielectric constant κ 4% high and 24% (8 cases, and 2 with no value); Tauc gap 22% low and 29% (27 cases). Over amorphous materials of all sorts, they were 1% high and 2% for 50 bond lengths, and 1% high and 13% for 53 coordination numbers. Between like materials the Tauc gap did no better than predicting no change. There were too few cases to judge dielectric constant κ. No formation energy or thermal conductivity was compared. The check didn't have our DFT code's relaxation, spectra and levels, so the errors with those are untested.", "properties": {"density": {"bar": "met", "least_change_taken_as_resolved": "10%"}, "Young's modulus": {"bar": "missed, with an error in a change of 20%, against a bar of 13% and 44% for predicting no change", "least_change_taken_as_resolved": "22%"}, "refractive index": {"bar": "missed, with an error in a change of 11%, against a bar of 3.5% and 22% for predicting no change", "least_change_taken_as_resolved": "13%"}, "mean bond length": {"bar": "missed, with an error in a change of 2.7% among films, against a bar of 2% and 22% for predicting no change", "least_change_taken_as_resolved": "4%"}, "mean coordination number": {"bar": "missed, with an error in a change of 13% (15% among films), against a bar of 10% and 69% for predicting no change", "least_change_taken_as_resolved": "17%"}}, "failed": {"Tauc gap, between like materials": "an error in a change of 29%, against a bar of 9% and 24% for predicting no change"}}, "atoms_in_the_cell": {"Ge": 7, "Sb": 52, "Se": 27, "Te": 13}, "density_g_per_cm3": 5.711, "youngs_modulus_gpa": null, "mean_coordination": 2.848, "mean_bond_length_angstrom": 2.772, "formation_energy_ev_per_atom": -0.026, "refractive_index": 5.285, "tauc_gap_ev": null, "bulk_modulus_gpa": null, "shear_modulus_gpa": null, "hse06_gap_between_levels_at_gamma_ev": 0.484, "failures": ["It gave no response to a field. The electrons didn't reach self-consistency."], "structure_from_the_learned_potential": {"cubic_cell_side_angstrom": 14.426, "positions_angstrom": {"Ge": [[10.904, 9.73, 13.349], [12.025, 10.098, 9.914], [11.476, 7.257, 7.914], [13.509, 2.234, 3.46], [1.338, 11.328, 12.885], [1.902, 6.415, 12.788], [13.2, 14.122, 3.406]], "Sb": [[6.13, 11.453, 11.221], [4.767, 6.425, 4.725], [2.001, 12.873, 4.367], [5.631, 8.856, 10.185], [4.68, 11.673, 14.12], [1.866, 2.991, 0.647], [12.956, 2.308, 10.224], [8.987, 7.332, 12.253], [1.813, 10.115, 5.223], [8.278, 1.385, 4.723], [13.204, 10.713, 1.961], [10.61, 8.101, 5.332], [8.771, 12.111, 12.57], [11.144, 2.623, 12.392], [0.438, 0.596, 11.525], [3.486, 0.836, 6.307], [11.554, 11.602, 5.904], [7.722, 7.237, 2.282], [7.731, 11.26, 0.746], [2.001, 9.429, 2.432], [7.048, 14.376, 13.173], [8.979, 10.187, 6.431], [14.097, 5.219, 9.729], [11.021, 12.463, 3.112], [5.209, 0.915, 2.14], [2.29, 3.651, 8.76], [3.498, 8.216, 7.89], [12.329, 5.11, 13.437], [11.378, 5.334, 3.386], [4.738, 8.3, 2.517], [4.886, 7.134, 12.424], [4.93, 2.717, 7.9], [2.691, 3.163, 4.684], [3.735, 6.004, 9.763], [8.278, 7.882, 9.482], [0.796, 6.815, 2.535], [11.558, 0.861, 8.156], [2.563, 2.616, 11.457], [5.057, 10.499, 4.282], [7.019, 5.149, 12.04], [3.705, 12.945, 10.264], [7.579, 14.279, 8.076], [10.581, 3.495, 7.34], [0.504, 11.739, 8.59], [9.468, 9.6, 2.588], [9.995, 5.716, 0.78], [6.674, 11.552, 8.344], [6.403, 4.339, 1.012], [10.731, 13.276, 0.089], [11.555, 6.33, 10.854], [9.629, 14.229, 10.043], [8.39, 1.949, 11.509]], "Se": [[7.637, 11.127, 4.242], [13.165, 5.614, 7.262], [5.983, 3.162, 3.347], [11.189, 2.784, 3.874], [8.797, 3.374, 0.705], [12.869, 12.323, 10.041], [0.18, 3.095, 5.407], [12.557, 11.639, 13.692], [11.441, 8.498, 1.065], [2.856, 13.377, 13.22], [5.007, 2.517, 14.213], [9.708, 10.297, 9.477], [2.353, 1.42, 2.768], [4.214, 12.187, 2.324], [12.711, 8.813, 11.838], [0.668, 4.223, 12.526], [13.198, 9.019, 8.195], [1.252, 7.344, 10.513], [9.476, 13.888, 6.143], [5.724, 8.144, 6.514], [10.037, 4.215, 9.8], [4.219, 12.163, 7.741], [8.002, 2.884, 6.841], [13.89, 3.71, 1.591], [0.494, 12.974, 2.123], [2.082, 10.737, 10.482], [3.099, 9.678, 13.639]], "Te": [[7.975, 14.39, 1.456], [5.8, 14.284, 4.951], [14.09, 13.752, 5.841], [3.076, 5.42, 1.528], [1.363, 0.06, 8.89], [5.47, 1.13, 10.172], [14.382, 7.545, 14.293], [13.413, 9.592, 4.748], [7.024, 8.551, 14.034], [6.592, 5.234, 9.245], [12.39, 1.08, 0.014], [2.177, 6.465, 5.839], [8.881, 5.878, 4.773]]}}, "structure_relaxed_by_dft": {"cubic_cell_side_angstrom": 14.567, "positions_angstrom": {"Ge": [[11.018, 9.812, 13.57], [12.009, 10.152, 10.072], [11.56, 7.254, 7.882], [13.692, 2.204, 3.4], [1.535, 11.476, 13.246], [1.904, 6.295, 12.804], [13.174, 14.252, 3.324]], "Sb": [[6.205, 11.58, 11.306], [4.851, 6.43, 4.652], [1.886, 13.077, 4.362], [5.62, 9.081, 10.132], [4.768, 12.208, 0.033], [2.004, 3.036, 0.615], [13.144, 2.329, 10.257], [8.885, 7.342, 12.303], [1.757, 10.291, 5.26], [8.461, 1.383, 4.884], [13.34, 10.757, 1.97], [10.691, 8.119, 5.238], [8.884, 12.282, 12.862], [11.282, 2.691, 12.41], [0.46, 0.642, 11.594], [3.519, 0.827, 6.338], [11.843, 11.568, 5.947], [7.755, 7.09, 2.444], [7.701, 11.091, 0.706], [2.06, 9.483, 2.491], [7.127, 14.538, 13.374], [9.091, 10.105, 6.469], [14.174, 5.363, 9.753], [11.064, 12.242, 3.189], [5.372, 1.004, 2.168], [2.311, 3.691, 8.853], [3.425, 8.244, 7.818], [12.394, 5.114, 13.454], [11.546, 5.317, 3.228], [4.788, 8.472, 2.615], [4.728, 7.357, 12.305], [4.915, 2.763, 7.978], [2.672, 3.139, 4.661], [3.704, 6.096, 9.744], [8.293, 8.102, 9.555], [0.825, 6.866, 2.316], [11.648, 0.744, 8.351], [2.563, 2.699, 11.584], [5.172, 10.467, 4.631], [6.799, 5.285, 12.058], [3.771, 13.109, 10.487], [7.725, 14.509, 8.264], [10.785, 3.396, 7.437], [0.466, 11.819, 8.863], [9.562, 9.588, 2.591], [10.074, 5.773, 0.671], [6.78, 11.798, 8.477], [6.534, 4.405, 1.0], [10.853, 13.401, 0.219], [11.597, 6.379, 10.907], [9.722, 14.432, 10.291], [8.407, 2.03, 11.687]], "Se": [[7.698, 11.168, 4.473], [13.441, 5.809, 7.276], [6.144, 3.214, 3.351], [11.326, 2.769, 3.612], [8.913, 3.43, 0.569], [12.942, 12.357, 10.283], [0.158, 3.147, 5.365], [12.686, 11.697, 13.957], [11.628, 8.567, 1.132], [2.849, 13.678, 13.481], [5.183, 2.463, 14.393], [9.7, 10.475, 9.868], [2.426, 1.412, 2.7], [4.266, 12.294, 2.724], [12.745, 8.863, 11.947], [0.521, 4.184, 12.604], [13.109, 9.161, 8.262], [1.223, 7.414, 10.581], [9.517, 13.967, 6.273], [5.728, 8.135, 6.532], [10.096, 4.264, 9.794], [4.326, 12.52, 7.942], [8.217, 2.933, 6.948], [14.144, 3.637, 1.517], [0.442, 13.115, 2.104], [2.172, 10.926, 10.743], [3.515, 10.064, 13.944]], "Te": [[8.063, 14.524, 1.477], [5.914, 14.531, 5.064], [14.014, 13.896, 5.822], [3.204, 5.491, 1.441], [1.321, 14.53, 8.989], [5.563, 1.32, 10.33], [0.248, 7.842, 14.271], [13.605, 9.496, 4.804], [6.98, 8.508, 14.127], [6.579, 5.367, 9.238], [12.444, 1.082, 14.427], [2.25, 6.47, 5.801], [9.049, 5.809, 4.674]]}}, "structure_as_vasp_had_left_it": {"cubic_cell_side_angstrom": 14.569, "positions_angstrom": {"Ge": [[11.007, 9.824, 13.556], [12.031, 10.16, 10.064], [11.575, 7.256, 7.894], [13.692, 2.205, 3.394], [1.516, 11.477, 13.211], [1.916, 6.282, 12.829], [13.184, 14.257, 3.306]], "Sb": [[6.207, 11.58, 11.311], [4.846, 6.407, 4.655], [1.897, 13.082, 4.351], [5.609, 9.08, 10.129], [4.749, 12.217, 0.032], [2.02, 3.026, 0.605], [13.143, 2.342, 10.262], [8.876, 7.33, 12.307], [1.767, 10.285, 5.256], [8.472, 1.391, 4.88], [13.345, 10.762, 1.949], [10.71, 8.119, 5.244], [8.877, 12.28, 12.858], [11.278, 2.737, 12.415], [0.455, 0.643, 11.604], [3.516, 0.808, 6.346], [11.857, 11.578, 5.947], [7.753, 7.083, 2.444], [7.681, 11.114, 0.714], [2.059, 9.473, 2.478], [7.118, 14.553, 13.37], [9.099, 10.088, 6.506], [14.183, 5.355, 9.77], [11.064, 12.25, 3.18], [5.365, 0.992, 2.178], [2.296, 3.684, 8.852], [3.411, 8.246, 7.824], [12.437, 5.154, 13.485], [11.555, 5.33, 3.242], [4.799, 8.459, 2.614], [4.724, 7.357, 12.319], [4.914, 2.763, 7.975], [2.671, 3.135, 4.671], [3.684, 6.096, 9.757], [8.281, 8.078, 9.544], [0.823, 6.842, 2.352], [11.65, 0.757, 8.343], [2.576, 2.691, 11.588], [5.166, 10.45, 4.651], [6.786, 5.266, 12.06], [3.769, 13.121, 10.476], [7.728, 14.518, 8.266], [10.775, 3.416, 7.447], [0.465, 11.832, 8.828], [9.542, 9.61, 2.606], [10.08, 5.794, 0.678], [6.792, 11.794, 8.476], [6.545, 4.405, 0.998], [10.843, 13.417, 0.22], [11.62, 6.413, 10.928], [9.733, 14.433, 10.298], [8.426, 2.042, 11.69]], "Se": [[7.692, 11.167, 4.52], [13.447, 5.797, 7.285], [6.15, 3.21, 3.351], [11.324, 2.772, 3.603], [8.929, 3.434, 0.576], [12.951, 12.374, 10.267], [0.149, 3.143, 5.366], [12.677, 11.712, 13.943], [11.605, 8.59, 1.135], [2.837, 13.681, 13.445], [5.184, 2.46, 14.396], [9.718, 10.456, 9.868], [2.431, 1.403, 2.703], [4.265, 12.289, 2.728], [12.77, 8.881, 11.952], [0.528, 4.171, 12.612], [13.146, 9.156, 8.264], [1.235, 7.415, 10.608], [9.528, 13.976, 6.271], [5.717, 8.13, 6.533], [10.097, 4.291, 9.808], [4.34, 12.529, 7.925], [8.205, 2.932, 6.956], [14.159, 3.637, 1.513], [0.452, 13.117, 2.089], [2.171, 10.927, 10.709], [3.495, 10.069, 13.941]], "Te": [[8.062, 14.508, 1.478], [5.921, 14.531, 5.062], [14.009, 13.896, 5.814], [3.21, 5.491, 1.443], [1.324, 14.549, 8.988], [5.567, 1.314, 10.33], [0.211, 7.793, 14.297], [13.615, 9.494, 4.78], [6.973, 8.505, 14.135], [6.577, 5.365, 9.232], [12.446, 1.092, 14.414], [2.238, 6.457, 5.8], [9.049, 5.81, 4.689]]}}, "notes_on_the_results": {"why_null": "Values of tauc_gap_ev that aren't known to be sound are left out. Values of youngs_modulus_gpa, bulk_modulus_gpa and shear_modulus_gpa that aren't known to be sound are left out."}, "run_times": ["melt and quench on a learned NEP in LAMMPS, and an anneal on PET-MAD-S 1.6, 6 runs (99 to 101 atoms): 990 to 1,607 s each on 4 vCPUs (AMD EPYC).", "r²SCAN+rVV10 relaxation in our DFT code, 6 runs (99 to 101 atoms): 73 to 117 s each on 8 vCPUs (AMD EPYC).", "r²SCAN optical spectrum and HSE06 levels in our DFT code, 6 runs (99 to 101 atoms): 120 to 163 s each on 16 vCPUs (AMD EPYC)."]}